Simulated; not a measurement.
{"formula": "Mo3Ge", "space_group": "Pm-3n", "property": "thermal expansion", "method": {"name": "the quasi-harmonic approximation to first order (Grüneisen's relation), by finite displacements in r²SCAN", "program": "The DFT code for the forces and stresses, with our own scripts for the phonons and their sums", "known_error": "In our test of r²SCAN on 24 metals, mostly elements, the mean coefficient near 300 K was typically 10% from the measured one, and nine in ten were within 27%."}, "notes": ["The phonons are frozen waves at 2 special wavevectors, in supercells of up to 16 atoms, with the crystal pulled and pushed by up to 0.8%.", "The modes and the stiffness are kept as at 0 K, so above 300 K a real crystal's coefficient usually rises further than these do.", "The full quasi-harmonic approximation, which lets the crystal soften as it swells and here, as a simplification, takes each frequency as a straight line in the strain, is no surer than the first order.", "In our test, a finer set of wavevectors typically moved the Grüneisen parameter of a group of modes by under 0.1, but by up to 0.4, and its mean frequency by up to 6%.", "The listed modes are at the volume of 0 K, and their Grüneisen parameters are for pressure from all sides. A single mode's is less sure than a group's, above all at a low frequency.", "Left out are defects, melting and other changes of phase, and any anharmonicity beyond the modes' shift with strain.", "A mean coefficient is over the directions, and at one temperature unless a range is named. The bulk moduli are Reuss's bound. Those at 0 and 300 K are the static lattice's at those temperatures' volumes, so they have only the softening that comes from swelling. The modes are grouped by frequency, and their Grüneisen parameters are weighted by heat capacity. Those, the thermal pressures and any compliances are at the volume of 0 K with zero-point motion, and the mean coefficient is the thermal pressure over three times the modulus there."], "values": {"mean_linear_expansion_at_300_K_1e-6_per_K": 6.4, "mean_linear_expansion_by_temperature_1e-6_per_K": {"100 K": 3.7, "200 K": 5.8, "300 K": 6.4, "400 K": 6.7, "500 K": 6.8, "700 K": 6.9, "1000 K": 7.0, "1300 K": 7.1}, "mean_linear_expansion_from_300_to_1000_K_1e-6_per_K": 6.8, "fully_quasi_harmonic_expansion_at_300_K_1e-6_per_K": 6.6, "mean_gruneisen_parameter_at_300_K": 1.86, "mean_frequency_by_third_of_the_modes_cm-1": {"lowest": 138, "middle": 192, "highest": 255}, "gruneisen_parameter_by_third_of_the_modes": {"lowest": 1.8, "middle": 1.9, "highest": 2.0}, "part_of_mean_expansion_by_third_of_the_modes_1e-6_per_K": {"lowest": 2.1, "middle": 2.1, "highest": 2.2}, "thermal_pressure_at_300_K_MPa_per_K": 4.8, "zero_point_swelling_percent_of_volume": 0.3, "volume_at_300_K_Å3_per_atom": 15.12, "density_at_300_K_g_per_cm3": 9.9, "static_bulk_modulus_GPa": 252, "bulk_modulus_at_0_K_GPa": 249, "bulk_modulus_at_300_K_GPa": 246, "heat_capacity_at_constant_pressure_at_300_K_J_per_K_mol_atoms": 23.7, "specific_heat_at_300_K_J_per_g_K": 0.263, "electrons_part_of_heat_capacity_J_per_K_mol_atoms": 0.4, "calculated_wavevectors": [{"at": "X", "percent_of_zone": 50.0, "modes_as_cm-1_and_gruneisen_parameter": [[101, 1.5], [101, 1.5], [105, 1.5], [105, 1.5], [148, 1.6], [148, 1.6], [170, 2.2], [170, 2.2], [171, 1.75], [171, 1.75], [190, 1.76], [190, 1.76], [194, 2.13], [194, 2.13], [213, 1.39], [213, 1.39], [243, 1.96], [243, 1.96], [250, 2.12], [250, 2.12], [251, 1.73], [251, 1.73], [270, 2.62], [270, 2.62]]}, {"at": "M", "percent_of_zone": 50.0, "modes_as_cm-1_and_gruneisen_parameter": [[131, 1.7], [133, 1.6], [133, 1.6], [144, 1.5], [153, 2.2], [153, 2.0], [153, 2.0], [154, 1.9], [177, 1.76], [181, 2.02], [191, 1.57], [191, 1.57], [192, 2.08], [197, 2.2], [197, 2.2], [212, 2.16], [226, 2.05], [248, 1.74], [248, 1.74], [251, 2.03], [251, 2.03], [271, 1.74], [271, 1.76], [290, 2.45]]}]}, "measured": ["Measured: density 9.7 g/cm³ (cubic)."], "structure": {"cell": {"a": 4.934}, "sites": [["Mo", "6c", 0.25, 0, 0.5], ["Ge", "2a", 0, 0, 0]], "relaxed_in": "r²SCAN", "starting_structure": "a calculated one from the Materials Project"}, "ground_state": {"method": "r²SCAN", "program": "dft", "energy_above_hull_meV_per_atom": 0, "magnetic_order": "none"}, "notes_on_the_results": {"notes": ["The wavevectors were chosen by the learned potentials PET-OMAD and PET-MAD, which give 6.4 and 7.2 × 10⁻⁶/K for the mean coefficient at 300 K, on structures that the potentials relaxed and DFT didn't. In our tests such a set typically missed a denser one's mean coefficient by 1%, and one time in ten by 4%.", "No mode at these wavevectors has a negative Grüneisen parameter.", "In DFT the crystal has no imaginary mode at the wavevectors that were calculated for these numbers, near the volume that zero-point motion gives it. The electrons are smeared by 0.25 eV, which can hide an instability that comes from states near the Fermi level. The crystal is stable throughout the zone in the learned potentials PET-OMAD, PET-MAD and PET-OMat, on structures that the potentials relaxed and DFT didn't.", "A separate calculation of its harmonic spectrum, by frozen waves, found no imaginary mode at its own wavevectors."]}, "run_times": {"this_property": ["The learned potential PET-OMAD, relaxation, and quasi-harmonic phonons in supercells (8-atom unit cell): 40 s on 4 vCPUs (Intel Xeon).", "The learned potential PET-MAD, relaxation, and quasi-harmonic phonons in supercells (8-atom unit cell): 75 s on 4 vCPUs (Intel Xeon).", "The learned potential PET-OMat, relaxation, and quasi-harmonic phonons in supercells (8-atom unit cell): 43 s on 4 vCPUs (Intel Xeon).", "r²SCAN single point, 14 runs: from 6 s (8 atoms, 686 k-points) to 4.5 min (16 atoms, 128 k-points) on 4 vCPUs, summing to 13 min.", "r²SCAN single point, 2 runs (16 atoms, 120 k-points): 14 to 42 s each on 16 vCPUs.", "Together these used 78 vCPU-minutes."]}}